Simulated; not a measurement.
{"formula": "ScHfAl", "space_group": "I4mm", "property": "electric field gradients and quadrupole couplings", "method": {"name": "r²SCAN", "program": "dft", "known_error": "In our tests on 74 crystals, 83 quadrupole couplings of various elements lay typically 10% from the measured ones, and within 25% four times in five, though small ones can be far off."}, "notes": ["The gradients are for atoms at rest. Vzz is the tensor's principal value of largest size. A coupling is the size of eQVzz/h, for the isotope's tabulated quadrupole moment Q (Stone, IAEA, INDC(NDS)-0833, 2021).", "Spin–orbit coupling is left out, which can move the gradients at and beside Hf. In our tests it moved some heavy elements' by next to nothing, and Bi's in Bi₂Se₃ by over half."], "caution": "Some of these results are doubtful; see the notes after them.", "structure": {"cell": {"a": 3.153, "c": 12.345}, "sites": [["Sc", "2a", 0, 0, 0], ["Hf", "2a", 0, 0, 0.3198], ["Al", "2a", 0, 0, 0.6634]], "relaxed_in": "r²SCAN", "starting_structure": "a calculated one from the Alexandria database"}, "values": {"sites": {"Sc": {"Vzz_1e21_V_per_m2": -0.44, "asymmetry": 0.0, "isotope": "45Sc", "quadrupole_coupling_size_MHz": 2.36, "highest_NQR_line_MHz": 0.506}, "Hf": {"Vzz_1e21_V_per_m2": 8.79, "asymmetry": 0.0, "isotope": "177Hf", "quadrupole_coupling_size_MHz": 716, "highest_NQR_line_MHz": 154}, "Al": {"Vzz_1e21_V_per_m2": -1.81, "asymmetry": 0.0, "Vzz_axis": "along c", "isotope": "27Al", "quadrupole_coupling_size_MHz": 6.42, "highest_NQR_line_MHz": 1.93}}}, "ground_state": {"method": "r²SCAN", "program": "dft", "energy_above_hull_meV_per_atom": 73, "magnetic_order": "none"}, "notes_on_the_results": {"notes": ["By Löwdin's projections, Al's p orbital along the axis of Vzz holds 0.96 electrons, and the two across it 0.77 each on average. These counts move charge from anions to cations, so they compare only between sites with like neighbours, and to about 0.03 electron. In our tests an imbalance of under 0.2 electron followed the gradient poorly.", "At Sc and Hf, a coarser mesh of k-points may change the gradient by up to a quarter, or by 0.04 × 10²¹ V/m² where it is small."]}, "run_times": {"this_property": ["r²SCAN single point with electric field gradients (3 atoms, 18,000 k-points): 19 s on 16 vCPUs (AMD EPYC).", "r²SCAN single point with electric field gradients (3 atoms, 6,561 k-points): 29 s on 4 vCPUs (AMD EPYC).", "r²SCAN single point (3 atoms, 3,456 k-points): 25 s on 4 vCPUs (AMD EPYC).", "Together these used 8.7 vCPU-minutes."]}}